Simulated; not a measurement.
{"molecule": "benzotriazole", "what": "The cross section and rate for the ionisation of benzotriazole by electrons, with its polarisability, in the gas", "formula": "C6H5N3", "smiles": "c1ccc2[nH]nnc2c1", "about": "Each species is calculated as one molecule in vacuum, in its lowest form found. Molecules are chosen to fill series, and some have never been made.", "series": ["The ions of aromatic heterocycles, in the gas"], "method": {"structure": "The lowest form found of the neutral, a singlet, from starts that the learned potential OrbMol-v2 proposed. It was relaxed in ωB97X-D3(BJ), in PySCF.", "cross_section": "The binary-encounter-Bethe (BEB) model of Kim and Rudd (Phys. Rev. A 50, 3954), a formula with no fitted constant, on the binding and kinetic energies of Hartree–Fock orbitals from PySCF 2.15.1. Those are in def2-TZVP. The level with the largest share (97%) of the orbital that ωB97X-D3(BJ)'s ion lacks is moved to ωB97M-V's vertical ionisation energy, as is any that lies above that, and the others keep Hartree–Fock's energies, which are often too deep. The rates depend strongly on those levels, so they're rougher than the peak. It's the total over all the ions that a collision gives, but leaves out excitation followed by autoionisation. Orbitals of like energies are listed together.", "on_G₀W₀'s_levels": "The same sum, on ωB97X-D3(BJ)'s orbitals in that basis, with their binding energies from PySCF's G₀W₀ (density-fitted, by analytic continuation), and with no level moved. Each estimates a band of the photoelectron spectrum, without spin–orbit coupling, though beyond about 20 eV a real band often breaks up into satellites. Levels that DFT puts deeper than 40 eV only keep DFT's energies, and are marked so. A level's make-up is Löwdin's, in the free atoms' orbitals.", "dipole_and_polarisability": "ωB97M-V without its VV10 term, in PySCF, with all electrons in x2c-TZVPPall and diffuse functions. The polarisability is the electronic part alone, from the dipole in small static fields."}, "checks_against_measurements": ["On 13 measured peak cross sections of main-group molecules (etchants, CO2 and halides of Si, Ga, Ge and Sn), BEB on Hartree–Fock's levels is off by a mean of 1.54 Å² (20.6%), and it misses the limits that were set beforehand (20% in values, 50% in their differences, and 85% of those with the right sign). Its mean signed error is -9.8%, and its largest is 3.71 Å². Its differences between related molecules are 38% off, and 10 of the 11 that are clearly not zero have the right sign. On those 13, BEB on G₀W₀'s levels is off by 22.7%, and misses the limits too. On 7 more (alcohols, oxides of nitrogen and C2H2), which are too few to judge, the two are off by 12.5% and 20.6%, or 16.1% and 19.5% with a rough value for SiMe4.", "The rates, and the cross sections away from the peak, aren't checked.", "On 240 measured photoelectron bands up to 20 eV, of 50 small closed-shell molecules with no metal (matched in order), G₀W₀ is off by a mean of 0.24 eV (1.6%) and at most 1.0 eV, which passes the limit of 3% that was set beforehand. On 58 measured first bands of closed shells, many with heavy atoms, G₀W₀ is off by a mean of 0.15 eV (1.3%) and at most 0.5 eV, which passes the limit of 3% that was set beforehand. Radicals' aren't checked.", "On 16 measured polarisabilities (of hydrides, halides, three metallocenes and OsO4), ωB97M-V is off by a mean of 0.31 Å³ (3.6%), which passes the limit of 6% that was set beforehand, as do its trends. Its mean signed error is -2.2%, and its largest is 0.93 Å³. Its differences between related molecules are 11% off, and 23 of the 23 that are clearly not zero have the right sign."], "vertical_ionisation_energy_eV": {"ωB97M-V": 9.02, "PBE0-D3(BJ)": 8.93, "r²SCAN-D4": 8.85, "B2GP-PLYP-D3(BJ)": 9.1, "CCSD(T)": 9.12}, "Hartree–Fock_orbitals_[binding_eV,kinetic_eV,electrons]": [[9.0, 33.3, 2, "moved to the ionisation energy"], [9.2, 33.2, 2], [11.9, 56.4, 2], [12.2, 39.3, 2], [13.5, 27.6, 2], [13.9, 43.9, 2], [14.7, 39.5, 2], [14.8, 46.5, 2], [17.0, 37.0, 4], [17.8, 35.8, 4], [19.5, 44.8, 2], [20.4, 35.7, 2], [22.9, 44.8, 2], [23.5, 42.2, 2], [24.1, 48.1, 2], [28.0, 43.8, 2], [28.6, 47.9, 2], [31.7, 42.0, 2], [33.0, 57.3, 2], [39.4, 52.4, 2], [306.4, 435.9, 12], [425.5, 602.0, 6]], "BEB_cross_section_Å²": {"10 eV": 0.29, "12 eV": 0.956, "15 eV": 2.37, "20 eV": 5.33, "30 eV": 10.2, "50 eV": 14.8, "70 eV": 16.1, "100 eV": 15.9, "200 eV": 12.9, "500 eV": 7.75, "1000 eV": 4.74}, "its_peak": {"eV": 80, "Å²": 16.2}, "BEB_rate_coefficient_for_Maxwellian_electrons_m³_per_s": {"kT = 2 eV": {"value": 4.9e-16, "with_the_methods'_highest_and_lowest_ionisation_energies": [4.8e-16, 5.2e-16]}, "kT = 3 eV": {"value": 3.5e-15, "with_the_methods'_highest_and_lowest_ionisation_energies": [3.4e-15, 3.6e-15]}, "kT = 5 eV": {"value": 2.1e-14, "with_the_methods'_highest_and_lowest_ionisation_energies": [2e-14, 2.1e-14]}, "kT = 10 eV": {"value": 1.1e-13, "with_the_methods'_highest_and_lowest_ionisation_energies": [1e-13, 1.1e-13]}}, "on_G₀W₀'s_levels": {"G₀W₀_levels_[binding_eV,kinetic_eV,electrons,make-up]": [[9.0, 36.8, 2, "72% C 2p, 27% N 2p"], [9.3, 35.6, 2, "80% C 2p"], [10.3, 58.8, 2, "67% N 2p"], [11.5, 40.3, 2, "60% N 2p, 38% C 2p"], [12.2, 48.7, 2, "50% N 2p, 32% C 2p"], [12.6, 29.7, 2, "77% C 2p"], [13.2, 42.5, 2, "46% C 2p, 27% N 2p"], [13.5, 40.3, 2, "67% C 2p, 24% H 1s"], [15.4, 37.6, 4, "67% C 2p"], [15.7, 34.9, 2, "67% N 2p, 29% C 2p"], [15.9, 38.8, 2, "74% C 2p"], [17.5, 45.8, 2, "36% C 2p, 32% N 2p"], [18.4, 35.5, 2, "45% C 2p, 22% N 2p"], [20.2, 45.8, 2, "36% N 2p, 33% C 2p"], [20.9, 43.3, 2, "33% N 2p, 28% C 2p"], [21.0, 48.6, 2, "37% C 2p, 22% C 2s"], [24.2, 46.9, 4, "50% C 2s, 23% C 2p"], [26.9, 42.7, 2, "63% C 2s"], [28.1, 58.5, 2, "52% N 2s"], [33.3, 53.1, 2, "60% N 2s"], [280.4, 435.4, 12, "99% C 1s", "DFT's"], [393.9, 601.4, 6, "100% N 1s", "DFT's"]], "BEB_cross_section_Å²": {"10 eV": 0.244, "12 eV": 1.04, "15 eV": 2.92, "20 eV": 6.58, "30 eV": 12.3, "50 eV": 17.3, "70 eV": 18.5, "100 eV": 18.2, "200 eV": 14.6, "500 eV": 8.69, "1000 eV": 5.29}, "its_peak": {"eV": 77, "Å²": 18.5}, "BEB_rate_coefficient_for_Maxwellian_electrons_m³_per_s": {"kT = 2 eV": 5.5e-16, "kT = 3 eV": 4.1e-15, "kT = 5 eV": 2.5e-14, "kT = 10 eV": 1.3e-13}, "agreement": "Its first level, at 9.04 eV, is within 1% of ωB97M-V's vertical ionisation energy. Its peak is 15% above that on Hartree–Fock's levels, and its rate at kT = 3 eV is 18% above theirs."}, "in_ωB97M-V": {"dipole_moment_D": 3.98, "mean_polarisability_Å³": 13.4}, "atoms_in_ωB97X-D3(BJ)_Å": "C 0.000 0.000 0.000; C 0.212 -1.403 -0.077; C 1.481 -1.953 -0.122; C 2.554 -1.043 -0.089; N 3.913 -1.160 -0.115; N 4.501 0.053 -0.059; N 3.600 0.957 0.001; C 2.358 0.344 -0.014; C 1.060 0.888 0.033; H -1.025 0.378 0.033; H -0.657 -2.067 -0.100; H 1.636 -3.033 -0.181; H 4.494 -1.980 -0.166; H 0.912 1.968 0.092", "run_times": ["ωB97X-D3(BJ) relaxations of a neutral species, with its vibrations, and its single points in four functionals and with spin–orbit coupling, and its ions at that structure, its Hartree–Fock orbitals and its dipole in small fields, in PySCF (14 atoms): 418 s on 8 vCPUs (Intel Xeon).", "ωB97X-D3(BJ) single points of a neutral and its cation, with the neutral's Hartree–Fock orbitals and G0W0 levels, in PySCF (14 atoms): 96 s on 8 vCPUs (AMD EPYC)."]}